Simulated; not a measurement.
{"layers_of": "Al", "formula": "Al", "series": "Only the coverage changes.", "face": "Ir(111)", "about": "Part of a network of reactions for the thermal atomic layer deposition of Ir on itself. The slab was cut from the crystal at rev-vdW-DF2's lattice (a = 3.859 Å), and is 11.1 Å thick, with its lowest 67% of atoms held. In rev-vdW-DF2's tests of this slab with Cl, CO and an adatom, a finer k-mesh than the energies' moved an energy of adsorption by up to 0.02 eV (1.0%), a wider cell (where the site was the same) by 0.05 eV (2.3%), and more held layers by 0.06 eV (2.9%), where the percentages are of those energies' mean size.", "method": "Plane-wave PAW DFT in our DFT code. rev-vdW-DF2 made the structures and vibrations, from starts that learned potentials proposed, and r²SCAN+rVV10, optB88-vdW and RPBE are single points on those structures. optB88-vdW is close kin to rev-vdW-DF2, so their agreement shows little. RPBE has no dispersion, so it binds large fragments too weakly, to the slab and to each other. A star marks what is adsorbed. Energies are electronic, with no zero-point energy unless they say so. PET-MAD ran with D3 dispersion. The slab is Ir96, with its lowest 64 atoms held, in a cell of 1.03 nm² by 27.5 Å, with a dipole correction. Its k-mesh is 2×2 shifted for structures and 3×3 shifted for energies, which are extrapolated from a Gaussian smearing of 0.2 eV. Each energy had a search for lower electronic states. rev-vdW-DF2's also tested for a magnet, and the other methods have spin only where it found one. Each layer is the lowest that was found with every copy whole and touching the slab, and with no atom of the slab over about 1.8 Å from its site. It has to repeat with the cell, so an order that doesn't fit is missed. Copies may not come within bonding distance, of about 1.25 single bonds, except by metal, Si or B atoms, or as bare P. Nothing here tests a layer against breaking up, or against a compound of the film.", "known_errors": ["Against 9 binding energies of H, O and small molecules on Ru, Rh and Ir, derived from measurements, the mean absolute error was 0.33 eV (29% of the mean size) in rev-vdW-DF2, 0.49 (43%) in r²SCAN+rVV10, 0.33 (29%) in optB88-vdW and 0.29 (25%) in RPBE. In rev-vdW-DF2, all of them were too strong. RPBE's error is mostly that of NH₃ and two alkanes, which it binds too weakly or not at all. In rev-vdW-DF2, 7 differences between them of over 0.2 eV (0.61 on average) were 25% off, and 100% had the right sign. So rev-vdW-DF2 missed our pass mark (0.2 eV and 25%, with differences under 50% off and 85% right in sign). Trends between faces are barely tested. No measured case had a halogen, a precursor or a large ligand, or was on Mo or a compound.", "Against the 7 densest layers seen in vacuum on Ru and Rh, the mean absolute error was 0.10 of a layer (17% of the mean size) in rev-vdW-DF2, 0.14 (23%) in r²SCAN+rVV10, 0.10 (17%) in optB88-vdW and 0.08 (14%) in RPBE. Ours end where one more molecule binds by under 30 kT, partly at assumed temperatures, and Cl's and Br's were 56% and 31% too dense in rev-vdW-DF2, though slow sticking may limit the measured ones. Against 2 measured falls of binding with coverage on Ru, the mean absolute error was 0.18 eV (41% of the mean size) in rev-vdW-DF2, 0.15 (34%) in r²SCAN+rVV10, 0.18 (40%) in optB88-vdW and 0.07 (16%) in RPBE. So rev-vdW-DF2 met our pass mark (20% in the layers, and 0.2 eV and 50% in the falls). No measured case was of a large ligand, or on Mo or a compound.", "For 42 random fragments and faces, a search twice as long from another seed differed by 0.010 eV a copy on average over 216 counts (4% of their mean change with coverage), and 0.24 at worst, where no atom of the slab had moved by over 0.8 Å. Where one had, it was 0.037 eV a copy on average over 69 counts (11% of their mean change with coverage), and 0.23 at worst.", "In 54 random cases with no spin in the narrower cells, VASP's r²SCAN+rVV10 gave the changes in a copy's mean energy with coverage within 0.011 eV of this program's on average (2.4% of their mean size), and 0.05 eV at worst."], "search": "At each count the learned potential PET-MAD began 64 to 96 relaxations, of ordered and random arrangements and of changes to the lowest. Another learned potential also ranked the lowest, with short anneals. DFT relaxed up to 4 of each count, and a lower one may exist.", "reaction": "Al(solid) → Al*", "how_to_read": "A further copy's energy is the mean for those added since the row before. Structures have z from the clean slab's highest atom. Only the last listed copy vibrates, with everything else still, and it needn't be a typical one.", "clean_face_in_rev-vdW-DF2": {"sides_Å": [[10.91, 0.0], [-5.46, 9.45]], "repeats_of_its_smallest_cell": 16, "work_function_eV": 5.75, "highest_atoms_Å": "Ir 0.00 0.00 -2.18; Ir -1.36 2.36 -2.18; Ir -2.72 4.72 -2.18; Ir -4.09 7.09 -2.18; Ir 2.73 0.00 -2.18; Ir 1.37 2.36 -2.18; Ir 0.00 4.72 -2.18; Ir -1.36 7.09 -2.18; Ir 5.46 0.00 -2.18; Ir 4.10 2.36 -2.18; Ir 2.73 4.72 -2.18; Ir 1.37 7.09 -2.18; Ir 8.19 0.00 -2.18; Ir 6.83 2.36 -2.18; Ir 5.46 4.72 -2.18; Ir 4.10 7.09 -2.18; Ir 0.01 1.57 0.00; Ir -1.35 3.93 0.00; Ir -2.72 6.29 0.00; Ir -4.08 8.66 0.00; Ir 2.74 1.57 0.00; Ir 1.38 3.93 0.00; Ir 0.01 6.29 0.00; Ir -1.35 8.66 0.00; Ir 5.47 1.57 0.00; Ir 4.11 3.93 0.00; Ir 2.74 6.29 0.00; Ir 1.38 8.66 0.00; Ir 8.20 1.57 0.00; Ir 6.83 3.93 0.00; Ir 5.47 6.29 0.00; Ir 4.11 8.66 0.00"}, "layers": [{"copies": 1, "per_nm²": 1.0, "each_further_copy_eV": {"rev-vdW-DF2": -1.25, "r²SCAN+rVV10": -1.29, "optB88-vdW": -1.3, "RPBE": -0.91, "range": "0.39 eV, 33% of their mean size (0.05 eV without RPBE)", "signs": "agree"}, "in_rev-vdW-DF2": {"copies_by_their_bonds": {"Al to 3 Ir": 1}, "bonds_to_the_slab_Å": {"Al–Ir": "2.45 to 2.46"}, "mean_bader_charge_e": 1.35, "work_function_eV": 5.18, "largest_move_of_a_slab_atom_Å": 0.1, "the_last_copy's_wavenumbers_cm-1": "179 184 315", "structure_Å": "Al 5.48 4.71 1.86"}}, {"copies": 4, "per_nm²": 3.9, "each_further_copy_eV": {"rev-vdW-DF2": -1.28, "r²SCAN+rVV10": -1.38, "optB88-vdW": -1.32, "RPBE": -1.08, "range": "0.30 eV, 24% of their mean size (0.10 eV without RPBE)", "signs": "agree"}, "mean_of_all_copies_eV": {"rev-vdW-DF2": -1.27, "r²SCAN+rVV10": -1.36, "optB88-vdW": -1.31, "RPBE": -1.04}, "in_rev-vdW-DF2": {"copies_by_their_bonds": {"Al to 3 Ir": 4}, "bonds_to_the_slab_Å": {"Al–Ir": "2.51 to 2.54"}, "to_the_nearest_other_copy_Å": "2.73", "contacts_of_bonding_length_between_copies": {"Al–Al": 4}, "mean_bader_charge_e": 1.16, "work_function_eV": 4.85, "largest_move_of_a_slab_atom_Å": 0.09, "the_last_copy's_wavenumbers_cm-1": "159 240 283", "structure_Å": "Al 11.00 -0.05 2.01; Al 4.18 7.04 2.01; Al 2.81 4.68 2.01; Al 1.45 2.31 2.01"}}, {"copies": 6, "per_nm²": 5.8, "each_further_copy_eV": {"rev-vdW-DF2": -1.38, "r²SCAN+rVV10": -1.52, "optB88-vdW": -1.39, "RPBE": -1.17, "range": "0.35 eV, 26% of their mean size (0.14 eV without RPBE)", "signs": "agree"}, "mean_of_all_copies_eV": {"rev-vdW-DF2": -1.31, "r²SCAN+rVV10": -1.41, "optB88-vdW": -1.34, "RPBE": -1.08}, "in_rev-vdW-DF2": {"copies_by_their_bonds": {"Al to 3 Ir": 6}, "bonds_to_the_slab_Å": {"Al–Ir": "2.45 to 2.58"}, "to_the_nearest_other_copy_Å": "2.72 to 2.81", "contacts_of_bonding_length_between_copies": {"Al–Al": 8}, "mean_bader_charge_e": 1.17, "work_function_eV": 4.51, "largest_move_of_a_slab_atom_Å": 0.1, "the_last_copy's_wavenumbers_cm-1": "176 261 277", "structure_Å": "Al 6.76 7.04 1.97; Al -1.43 2.31 1.97; Al -1.34 7.08 2.05; Al 1.39 2.35 2.05; Al 2.75 0.00 2.05; Al 0.03 4.73 2.05"}}, {"copies": 8, "per_nm²": 7.8, "each_further_copy_eV": {"rev-vdW-DF2": -1.25, "r²SCAN+rVV10": -1.33, "optB88-vdW": -1.27, "RPBE": -1.0, "range": "0.33 eV, 27% of their mean size (0.08 eV without RPBE)", "signs": "agree"}, "mean_of_all_copies_eV": {"rev-vdW-DF2": -1.29, "r²SCAN+rVV10": -1.39, "optB88-vdW": -1.32, "RPBE": -1.06}, "in_rev-vdW-DF2": {"copies_by_their_bonds": {"Al to 3 Ir": 8}, "bonds_to_the_slab_Å": {"Al–Ir": "2.49 to 2.59"}, "to_the_nearest_other_copy_Å": "2.71 to 2.78", "contacts_of_bonding_length_between_copies": {"Al–Al": 11}, "mean_bader_charge_e": 1.14, "work_function_eV": 4.5, "largest_move_of_a_slab_atom_Å": 0.09, "the_last_copy's_wavenumbers_cm-1": "177 214 284", "structure_Å": "Al -1.37 7.05 2.04; Al 1.34 2.35 2.03; Al 1.42 7.10 2.06; Al 2.78 4.75 2.06; Al 4.13 2.35 2.05; Al 5.49 0.01 2.06; Al 5.40 9.41 2.02; Al -4.15 7.04 2.02"}}, {"copies": 10, "per_nm²": 9.7, "each_further_copy_eV": {"rev-vdW-DF2": -1.2, "r²SCAN+rVV10": -1.26, "optB88-vdW": -1.21, "RPBE": -0.99, "range": "0.27 eV, 23% of their mean size (0.06 eV without RPBE)", "signs": "agree"}, "mean_of_all_copies_eV": {"rev-vdW-DF2": -1.28, "r²SCAN+rVV10": -1.36, "optB88-vdW": -1.3, "RPBE": -1.05}, "in_rev-vdW-DF2": {"copies_by_their_bonds": {"Al to 3 Ir": 10}, "bonds_to_the_slab_Å": {"Al–Ir": "2.47 to 2.67"}, "to_the_nearest_other_copy_Å": "2.68 to 2.93", "contacts_of_bonding_length_between_copies": {"Al–Al": 16}, "mean_bader_charge_e": 1.1, "work_function_eV": 4.55, "largest_move_of_a_slab_atom_Å": 0.15, "the_last_copy's_wavenumbers_cm-1": "155 222 283", "structure_Å": "Al 6.87 7.11 2.09; Al 10.94 3.13 2.08; Al -1.32 7.08 2.07; Al 2.84 3.09 2.09; Al 2.76 0.12 2.03; Al 1.36 7.14 2.05; Al 5.47 4.45 2.08; Al 4.04 7.24 2.09; Al 8.10 3.17 2.08; Al -6.86 10.14 2.06"}}, {"copies": 12, "per_nm²": 11.6, "each_further_copy_eV": {"rev-vdW-DF2": -1.09, "r²SCAN+rVV10": -1.19, "optB88-vdW": -1.04, "RPBE": -0.96, "range": "0.23 eV, 21% of their mean size (0.15 eV without RPBE)", "signs": "agree"}, "mean_of_all_copies_eV": {"rev-vdW-DF2": -1.24, "r²SCAN+rVV10": -1.33, "optB88-vdW": -1.26, "RPBE": -1.03}, "in_rev-vdW-DF2": {"copies_by_their_bonds": {"Al to 3 Ir": 12}, "bonds_to_the_slab_Å": {"Al–Ir": "2.53 to 2.64"}, "to_the_nearest_other_copy_Å": "2.73", "contacts_of_bonding_length_between_copies": {"Al–Al": 24}, "mean_bader_charge_e": 1.05, "work_function_eV": 4.6, "largest_move_of_a_slab_atom_Å": 0.1, "the_last_copy's_wavenumbers_cm-1": "192 240 254", "structure_Å": "Al 5.34 4.80 2.10; Al 2.61 0.07 2.10; Al -0.03 3.17 2.10; Al 2.70 7.89 2.10; Al 6.70 7.16 2.10; Al 3.97 2.43 2.10; Al 1.34 5.53 2.10; Al 9.52 0.80 2.10; Al 0.15 9.36 2.11; Al 8.34 4.64 2.11; Al -1.21 7.00 2.11; Al 6.97 2.28 2.11"}}, {"copies": 14, "per_nm²": 13.6, "each_further_copy_eV": {"rev-vdW-DF2": -0.34, "r²SCAN+rVV10": -0.59, "optB88-vdW": -0.27, "RPBE": -0.32, "range": "0.32 eV, 84% of their mean size (0.32 eV without RPBE)", "signs": "agree"}, "mean_of_all_copies_eV": {"rev-vdW-DF2": -1.11, "r²SCAN+rVV10": -1.23, "optB88-vdW": -1.12, "RPBE": -0.93}, "in_rev-vdW-DF2": {"copies_by_their_bonds": {"Al to 3 Ir": 14}, "bonds_to_the_slab_Å": {"Al–Ir": "2.50 to 2.66"}, "to_the_nearest_other_copy_Å": "2.63 to 2.86", "contacts_of_bonding_length_between_copies": {"Al–Al": 36}, "mean_bader_charge_e": 1.01, "work_function_eV": 4.57, "largest_move_of_a_slab_atom_Å": 0.12, "the_last_copy's_wavenumbers_cm-1": "192 234 254", "structure_Å": "Al 0.02 5.01 2.13; Al 2.73 4.78 2.15; Al 4.05 7.06 2.15; Al -2.47 9.30 2.13; Al -2.70 4.79 2.15; Al 6.79 2.30 2.15; Al 5.47 4.72 2.16; Al -4.02 7.06 2.15; Al 4.15 2.31 2.15; Al 5.47 9.40 2.16; Al 1.41 2.37 2.16; Al 9.53 2.37 2.16; Al 0.00 7.88 2.08; Al 7.95 -0.16 2.13"}}, {"copies": 16, "per_nm²": 15.5, "each_further_copy_eV": {"rev-vdW-DF2": -0.15, "r²SCAN+rVV10": -0.39, "optB88-vdW": -0.07, "RPBE": -0.17, "range": "0.32 eV, 164% of their mean size (0.32 eV without RPBE)", "signs": "agree"}, "mean_of_all_copies_eV": {"rev-vdW-DF2": -0.99, "r²SCAN+rVV10": -1.12, "optB88-vdW": -0.98, "RPBE": -0.84}, "in_rev-vdW-DF2": {"copies_by_their_bonds": {"Al to 3 Ir": 16}, "bonds_to_the_slab_Å": {"Al–Ir": "2.62 to 2.63"}, "to_the_nearest_other_copy_Å": "2.73", "contacts_of_bonding_length_between_copies": {"Al–Al": 48}, "mean_bader_charge_e": 0.92, "work_function_eV": 4.56, "largest_move_of_a_slab_atom_Å": 0.09, "the_last_copy's_wavenumbers_cm-1": "205 250 252", "structure_Å": "Al 0.02 4.72 2.19; Al 2.74 4.72 2.19; Al 4.11 7.08 2.19; Al -2.71 9.44 2.19; Al -2.71 4.72 2.19; Al 6.84 2.35 2.19; Al 5.47 4.72 2.19; Al -4.08 7.08 2.19; Al 4.11 2.35 2.19; Al 5.47 9.44 2.19; Al 1.38 2.35 2.19; Al 9.57 2.36 2.19; Al 1.38 7.08 2.19; Al 2.74 9.44 2.19; Al 5.47 -0.01 2.19; Al -1.35 7.08 2.19"}}], "denser_layers": "With 17 copies PET-MAD's relaxations left no such layer: a copy rose out of contact with the slab (32 starts). DFT didn't try that count. So the last row is where the search ended, and a real layer may saturate before or after it.", "whether_the_methods_agree_on_further_copies": {"margin_eV": 0.05, "on_each_member's_sign": {"agree": 8, "disagree": 0}, "on_each_pair's_order": {"agree": 20, "disagree": 2, "too_close_to_tell": 6}}, "run_times": ["a search for a fragment's layers with the learned potential PET-MAD (116 atoms): 816 s on 16 vCPUs (AMD EPYC).", "anneals by molecular dynamics, and relaxations with a learned potential, and not DFT, 8 runs (97 to 112 atoms): 81 to 141 s each on one shared H100.", "relaxations with a learned potential, and not DFT, 8 runs (97 to 112 atoms): 1 s each on one shared H100.", "rev-vdW-DF2 relaxation of a slab in our DFT code, 30 runs (96 to 112 atoms): 55 to 110 s each on 16 vCPUs (AMD EPYC, Intel Xeon).", "rev-vdW-DF2 single point on a slab in our DFT code, with a search for lower electronic states, 10 runs (96 to 112 atoms): 30 to 1,024 s each on 16 vCPUs (AMD EPYC, Intel Xeon).", "r²SCAN+rVV10 single point on a slab in our DFT code, with a search for lower electronic states, 9 runs (96 to 112 atoms): 180 to 331 s each on 16 vCPUs (AMD EPYC).", "optB88-vdW single point on a slab in our DFT code, with a search for lower electronic states, 9 runs (96 to 112 atoms): 52 to 74 s each on 16 vCPUs (AMD EPYC).", "RPBE single point on a slab in our DFT code, with a search for lower electronic states, 9 runs (96 to 112 atoms): 39 to 77 s each on 16 vCPUs (AMD EPYC, Intel Xeon).", "rev-vdW-DF2 force constants of an adsorbate by finite differences in our DFT code, 8 runs (97 to 112 atoms): 126 to 169 s each on 16 vCPUs (AMD EPYC)."]}